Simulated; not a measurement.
{"formula": "Rh3Pt3Zn2", "space_group": "Pmmm", "property": "Bader charges", "method": {"name": "r²SCAN, with Bader's analysis of the density", "program": "our DFT code", "known_error": "In our tests on over 100 crystals, our DFT code's and VASP's mean charges of an element differed by 0.01 e in the median, and by about 0.3 e at most, in perchlorates, where our DFT code's match a calculation with all the electrons."}, "notes": ["Sites are numbered by element in the order of the structure's list, and are given only where an element's atoms differ by 0.05 e or more.", "A Bader charge is not an oxidation state: in a salt it's usually smaller, and in an alloy it also counts how the atoms share the space.", "Our own script averages the atoms' charges, and gives any maximum of the density on a bond between two like atoms of a non-metal or metalloid to those atoms.", "Electrons between the atoms, as in an electride, count as an atom's unless the density has a maximum there.", "The values leave out spin–orbit coupling."], "structure": {"cell": {"a": 3.803, "b": 3.836, "c": 7.798}, "sites": [["Rh", "1a", 0, 0, 0], ["Rh", "2r", 0, 0.5, 0.2466], ["Pt", "1c", 0, 0, 0.5], ["Pt", "1f", 0.5, 0.5, 0], ["Pt", "1h", 0.5, 0.5, 0.5], ["Zn", "2s", 0.5, 0, 0.2472]], "relaxed_in": "r²SCAN", "starting_structure": "a calculated one from the Alexandria database"}, "values": {"mean_charges_e": {"Rh": -0.05, "Pt": -0.41, "Zn": 0.7}, "charges_of_unlike_sites_e": {"Pt1": -0.38, "Pt2": -0.49, "Pt3": -0.37}, "mean_basin_volumes_Å3": {"Rh": 14.6, "Pt": 16.7, "Zn": 9.9}}, "ground_state": {"method": "r²SCAN", "program": "our DFT code", "energy_above_hull_meV_per_atom": 59, "magnetic_order": "none"}, "run_times": {"this_property": ["Our DFT code, r²SCAN single point with Bader charges (8 atoms, 800 k-points): 31 s on 4 vCPUs (AMD EPYC)."]}}